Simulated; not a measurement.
{"formula": "BaZrNb2O8", "space_group": "P-3m1", "property": "Bader charges", "method": {"name": "r²SCAN, with Bader's analysis of the density", "program": "our DFT code", "known_error": "In our tests on over 100 crystals, our DFT code's and VASP's mean charges of an element differed by 0.01 e in the median, and by about 0.3 e at most, in perchlorates, where our DFT code's match a calculation with all the electrons."}, "notes": ["Sites are numbered by element in the order of the structure's list, and are given only where an element's atoms differ by 0.05 e or more.", "A Bader charge is not an oxidation state: in a salt it's usually smaller, and in an alloy it also counts how the atoms share the space.", "Our own script averages the atoms' charges, and gives any maximum of the density on a bond between two like atoms of a non-metal or metalloid to those atoms.", "The remaining notes are on the crystal's structure and ground state.", "In a wide-gap oxide of Ti, V, Nb, Ta, Mo or W, the gap in r²SCAN is typically 0 to 15% below the measured edge of absorption, by our tests."], "values": {"mean_charges_e": {"Ba": 1.67, "Zr": 2.75, "Nb": 2.71, "O": -1.23}, "charges_of_unlike_sites_e": {"O1": -1.12, "O2": -1.27}, "mean_basin_volumes_Å3": {"Ba": 25.5, "Zr": 10.1, "Nb": 12.0, "O": 18.9}}, "structure": {"cell": {"a": 5.902, "c": 7.245}, "sites": [["Ba", "1a", 0, 0, 0], ["Zr", "1b", 0, 0, 0.5], ["Nb", "2d", "1/3", "2/3", 0.2437], ["O", "2d", "1/3", "2/3", -0.0013], ["O", "6i", 0.1583, 0.8417, 0.319]], "relaxed_in": "r²SCAN", "starting_structure": "a calculated one from the Alexandria database"}, "ground_state": {"method": "r²SCAN", "program": "our DFT code", "energy_above_hull_meV_per_atom": 127, "magnetic_order": "none"}, "notes_on_the_results": {"notes": ["The basins leave out 4% of the cell, where the density is under 0.001 electrons per bohr³."]}, "run_times": {"this_property": ["Our DFT code, r²SCAN single point with Bader charges (12 atoms, 240 k-points): 16 s on 4 vCPUs (AMD EPYC)."]}}